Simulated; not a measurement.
{"formula": "Ba2RhAg2", "space_group": "C2/m", "property": "relaxed structure and formation energy", "method": {"name": "r²SCAN", "program": "dft", "known_error": "On alloys and other crystals with few anions or none in our tests, it missed measured formation enthalpies by 0.05 eV per atom and volumes by 1.5% on average. Its competing phases and elements may have used any of our builds. Put on one zero, their energies agreed within 0.13 meV per atom in nine of ten, but about one magnetic run in fifty ended in another state."}, "notes": ["A learned potential took the relaxation's first steps, and DFT finished it. No distortion of lower symmetry was looked for, except any that an order of spins or orbitals brings, so the crystal may be unstable against one.", "The hull is built from a list of measured and predicted phases of these elements, in the same method. Most of those were relaxed by a learned potential and then loosely by DFT, which in a few left the potential's cell as it was.", "In our tests the cohesive energies of 22 transition metals missed by 0.4 eV per atom on average, and a compound carries its elements' errors in proportion.", "The states at the Fermi level are averaged over about 0.1 eV.", "A label such as Ba1 counts that element's sites, in the structure's order.", "The formation energy is relative to bcc Ba, fcc Rh and fcc Ag.", "Our list of phases has no other structure of this formula, so none was compared."], "structure": {"cell": {"a": 11.903, "b": 4.392, "c": 12.05, "beta": 111.73}, "sites": [["Ba", "4i", 0.001, 0, 0.1571], ["Ba", "4i", 0.1989, 0, 0.6346], ["Rh", "4i", 0.3161, 0, 0.1922], ["Ag", "4i", 0.2966, 0, 0.9504], ["Ag", "4i", 0.4778, 0, 0.6079]], "relaxed_in": "r²SCAN", "before_relaxation": {"source": "a calculated one from the Alexandria database", "space_group": "C2/m", "cell": {"a": 11.978, "b": 4.462, "c": 12.178, "beta": 112.21}, "sites": [["Ba", "4i", 0.0021, 0, 0.1584], ["Ba", "4i", 0.1968, 0, 0.6307], ["Rh", "4i", 0.3149, 0, 0.1907], ["Ag", "4i", 0.2988, 0, 0.9497], ["Ag", "4i", 0.476, 0, 0.6083]]}}, "values": {"formation_energy_eV_per_atom": -0.189, "energy_above_hull_meV_per_atom": 75, "cohesive_energy_eV_per_atom": 3.24, "band_gap_eV": 0.0, "states_at_fermi_level_per_eV_per_atom": 0.48, "unenhanced_sommerfeld_coefficient_mJ_per_K2_per_mol_of_atoms": 1.13, "density_g_per_cm3": 6.73, "volume_Å3_per_atom": 29.26, "magnetic_order": "none", "dimensions_of_bonding": 3, "is_polar": false, "nearest_neighbours_Å": {"Rh–Ag": 2.73, "Ba–Rh": 3.08}, "neighbours": {"Ba1": "3 Rh (2 at 3.25 and 1 at 3.62 Å), 7 Ag at 3.29 to 3.82 Å and 4 Ba (1 at 3.78, 1 at 4.05 and 2 at 4.15 Å)", "Ba2": "2 Rh at 3.08 Å, 6 Ag at 3.35 to 3.64 Å and 3 Ba (1 at 4.05 and 2 at 4.15 Å)", "Rh": "4 Ag (1 at 2.73, 2 at 2.80 and 1 at 2.84 Å) and 5 Ba (2 at 3.08, 2 at 3.25 and 1 at 3.62 Å)", "Ag1": "3 Rh (2 at 2.80 and 1 at 2.84 Å), 2 Ag at 2.91 Å and 6 Ba at 3.29 to 3.82 Å", "Ag2": "1 Rh at 2.73 Å, 1 Ag at 2.84 Å (Rh–Ag–Ag 113°) and 7 Ba at 3.35 to 3.64 Å"}, "lowest_mixture_of_other_formulas": [{"formula": "BaAg2", "space_group": "P6/mmm", "share_of_atoms": 0.6, "formation_energy_eV_per_atom": -0.291, "structure_is_from": "the Materials Project"}, {"formula": "BaRh", "space_group": "R-3m", "share_of_atoms": 0.4, "formation_energy_eV_per_atom": -0.223, "structure_is_from": "Alexandria"}], "energy_above_that_mixture_meV_per_atom": 75}, "notes_on_the_results": {"notes": ["The BaAg₂ in the mixture lies 7 meV per atom below a measured form, which is in space group Imma (COD 2009180).", "No lower state came from starting with parallel or opposed spins."]}, "run_times": {"relaxation_and_ground_state": ["The learned potential PET-MAD, first guess at the structure, which DFT may not use (10 atoms): 14 s on 4 vCPUs (AMD EPYC).", "r²SCAN single point, 4 runs (10 atoms): from 21 s (135 k-points, light settings) to 25 s (144 k-points, light settings) on 4 vCPUs (Intel Xeon), summing to 93 s.", "r²SCAN single point, 9 runs: from 9 s (10 atoms, 135 k-points, spin-polarised, light settings) to 25 s (20 atoms, 60 k-points, spin-polarised, light settings) on 16 vCPUs, summing to 2.5 min.", "r²SCAN relaxation (10 atoms, 144 k-points, 5 steps): 26 s on 16 vCPUs (Intel Xeon).", "r²SCAN single point with band energies (10 atoms, 180 k-points, bands at 236 k-points): 20 s on 16 vCPUs (AMD EPYC).", "Together these used 59 vCPU-minutes."]}}